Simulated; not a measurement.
{"formula": "Zn2MoO4(TeO3)", "space_group": "P2_1", "property": "point defect", "of": {"defect": "N on O's site", "site": ["O", "2a", 0.4966, 0.1096, 0.7337]}, "method": {"name": "DD-RSH-CAM supercell at one k-point, with the atoms held where r²SCAN left them after a search in PBEsol, and corrected for its size", "program": "VASP 6.6.1, with our DFT code for the band gap and the permittivities, and pydefect 0.10.1 for the correction", "known_error": "Four deep acceptors' levels were 0.4 to 1.2 eV deeper than measured."}, "notes": ["Only the nearest neighbours are listed, so longer bonds may be left out.", "The remaining notes are on the crystal's structure and ground state.", "In a wide-gap oxide of Ti, V, Nb, Ta, Mo or W, the gap in r²SCAN is typically 0 to 15% below the measured edge of absorption, by our tests."], "caution": "Some of these results are doubtful; see the notes after them.", "values": {"host_band_gap_eV": 6.17, "stable_charges": null, "transition_levels": [{"charges": "+3/+2", "above_valence_band_eV": 1.87, "below_conduction_band_eV": 4.3}, {"charges": "+2/0", "above_valence_band_eV": null, "below_conduction_band_eV": null}, {"charges": "0/-1", "above_valence_band_eV": 2.63, "below_conduction_band_eV": 3.54}]}, "structure": {"cell": {"a": 5.163, "b": 8.43, "c": 7.267, "beta": 99.53}, "sites": [["Zn", "2a", 0.0233, 0, 0.2616], ["Zn", "2a", 0.4476, 0.176, 0.9859], ["Mo", "2a", 0.4227, 0.67, 0.4832], ["Te", "2a", 0.0141, 0.8886, 0.8574], ["O", "2a", 0.1882, 0.346, 0.954], ["O", "2a", 0.2057, 0.6972, 0.8689], ["O", "2a", 0.2212, 0.5204, 0.5522], ["O", "2a", 0.2454, 0.8484, 0.4473], ["O", "2a", 0.2522, 0.9891, 0.0487], ["O", "2a", 0.2872, 0.1935, 0.3453], ["O", "2a", 0.4966, 0.1096, 0.7337]], "relaxed_in": "r²SCAN", "starting_structure": "a measured one from the Crystallography Open Database"}, "ground_state": {"method": "r²SCAN", "program": "our DFT code", "energy_above_hull_meV_per_atom": 0, "magnetic_order": "none"}, "notes_on_the_results": {"notes": ["Charges from +3 to −1 were calculated, in a supercell of 66 atoms whose images lie 9.6 Å apart. There, at one mean-value k-point, away from Γ, VASP relaxed 18 defect structures with PBEsol, and then, with r²SCAN, the best at each charge that the defect held. A relaxation stops, often at its first step in the second functional, once it is predicted to gain under 4 meV more in the first or 8 meV in the second, and that gain is counted. One that runs out of steps may have up to 50 meV left. The size correction (after Kumagai and Oba) uses a static permittivity of 9.0 to 11.9 by axis. Of three sites it is on the one that is lowest at a charge of −1, by 0.02 and 0.27 eV in PBEsol. Its other charges were started only there, and on another site its levels may differ. Of the seven sites that O has, only three were calculated.", "VASP then ran DD-RSH-CAM on five of the defect's structures and on the perfect cell, with the atoms held. Those are the states that were stable in r²SCAN or might become so, and the hybrid hasn't tested any other charge. The valence-band top is the perfect cell's highest level, moved by r²SCAN's step from its k-point to the true top, and the gap of 6.2 eV is DD-RSH-CAM's by our DFT code. These values leave out spin–orbit coupling, which hardly changes the ground state's gap. DD-RSH-CAM's share of exact exchange falls from 100% at short range to 26% at long range, which is the inverse of the crystal's electronic permittivity, and is half way between at 0.4 Å. Where a band edge is made of d levels whose shell isn't full, DD-RSH-CAM's gap can be far too wide: by 1 to 3 eV in the monoxides from MnO to NiO (Liu et al., 2020, J. Phys.: Condens. Matter 32, 015502). In our tests it is 0.7 eV too wide in TiO₂, whose shell is empty, and in LiCoO₂, whose cobalt has no moment, it is 6.5 eV where HSE06 gives 4.2.", "At a charge of +1 it was run only without spin, between two states that have spin. So a lower state there may have been missed, and the level that skips it isn't settled.", "As the Fermi level rises through the gap, the defect's charge seems to go from +3 to +2, then 0, then −1. (+3/+2) lies 1.87 eV above the valence-band top and 4.30 eV below the conduction-band bottom. (+2/0) isn't settled, and came out 2.48 eV above the valence-band top and 3.68 eV below the conduction-band bottom. It takes more than one electron at once (negative U), and there the charge +1 lies 0.28 eV higher. (0/−1) lies 2.63 eV above the valence-band top and 3.54 eV below the conduction-band bottom.", "Counting from the valence-band top, the study from r²SCAN's energies, in HSE06's gap of 4.8 eV, has (+3/+2) at 0.97 eV; (+2/+1) at 1.32 eV; (+1/0) at 1.45 eV; (0/−1) at 1.69 eV. That puts (+3/+2) 3.83 eV, (+2/+1) 3.47 eV, (+1/0) 3.35 eV and (0/−1) 3.11 eV below HSE06's conduction-band bottom.", "At a charge of −1, it has 1 Mo at 1.73 Å and 1 Zn at 1.91 Å, where O had 1 Mo at 1.77 Å and 1 Zn at 1.97 Å. At a charge of 0, with one unpaired electron and 61% of the atoms' spin on one N, it has 1 Mo at 1.83 Å and 1 Zn at 1.94 Å, where O had 1 Mo at 1.77 Å and 1 Zn at 1.97 Å. At a charge of +2, with one unpaired electron and 54% of the atoms' spin on one N, it has 1 O at 1.36 Å and 1 Mo at 1.95 Å, where O had 1 Mo at 1.77 Å and 1 Zn at 1.97 Å (of which 1 Zn is now 4.19 Å away), and lies 1.9 Å off the site, and one Mo atom has moved 0.9 Å away from the defect's site. At a charge of +3, it has 2 O at 1.44 Å, where O had 1 Mo at 1.77 Å and 1 Zn at 1.97 Å (of which 1 Zn is now 4.01 Å away and 1 Mo is now 2.05 Å away), and lies 1.7 Å off the site, and one Mo atom has moved 0.8 Å away from the defect's site.", "At a charge of −1, DD-RSH-CAM leaves a force of 2.3 eV/Å, net of any in the perfect cell, on an atom, so that state might gain up to some tenths of an eV by relaxing."]}, "run_times": {"this_property": ["Our DFT code, r²SCAN DFPT permittivity and Born charges with their ground state (22 atoms, 36 k-points, further k-points of its own for the field's response): 42 s on 16 vCPUs (Intel Xeon).", "Our DFT code, RPA@r²SCAN dielectric matrix at one q-point with its ground state (22 atoms, 2 k-points, 1,301 empty bands, 150 eV screening cutoff): 55 s on 16 vCPUs (Intel Xeon).", "Our DFT code, DD-RSH-CAM single point (22 atoms, 20 k-points): 2.1 min on 16 vCPUs (Intel Xeon).", "Our DFT code, DD-RSH-CAM's screened stand-in single point with band energies (22 atoms, 20 k-points, bands at 1 k-point): 88 s on 16 vCPUs (AMD EPYC).", "Our DFT code, r²SCAN single point (22 atoms, 36 k-points): 15 s on 4 vCPUs (AMD EPYC).", "Our DFT code, HSE06 single point with band energies (22 atoms, 20 k-points, bands at 1 k-point): 78 s on 16 vCPUs (AMD EPYC).", "Our DFT code, r²SCAN single point with band energies (22 atoms, 72 k-points, bands at 4 k-points): 12 s on 16 vCPUs (AMD EPYC).", "Our DFT code, r²SCAN DFPT Γ-point phonons, permittivity and Born charges with their ground state (22 atoms, 36 k-points, further k-points of its own for the field's response): 92 s on 16 vCPUs (AMD EPYC).", "pydefect, finite-size charge corrections, 23 runs: 2 to 3 s each on 4 vCPUs (AMD EPYC), summing to 51 s.", "Its runs, timed or not, include those on the perfect crystal, and the semilocal search for the defect's structures."]}}